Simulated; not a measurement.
{"formula": "CoFeF4", "space_group": "P2_1/c", "property": "band gap and magnetic moments under pressure", "method": {"name": "r²SCAN+U (U = 2.3 eV on Co and 2.5 eV on Fe), from cells of slightly less and more volume with the shape and atoms relaxed, at 0 K", "program": "dft", "known_error": "In our tests of r²SCAN on nine mostly stiff crystals without moments, the gap's dE/d ln V was on average 1.0 eV from the measured one and its dE/dP 7 meV per GPa, though a soft crystal's error per GPa can be many times that, and those tests say nothing of a magnet's slopes."}, "notes": ["The remaining notes are on the crystal's structure and ground state.", "In our tests on five chlorides and bromides, the gap in r²SCAN with a U was up to 1.5 eV too narrow. We have tested no fluoride, whose gap may be several eV too narrow.", "r²SCAN+U can choose the wrong magnetic order, or give one to a crystal that really has none."], "caution": "Some of these results are doubtful; see the notes after them.", "structure": {"cell": {"a": 5.72, "b": 4.688, "c": 5.713, "beta": 110.66}, "sites": [["Co", "2a", 0, 0, 0], ["Fe", "2d", 0.5, 0, 0.5], ["F", "4e", 0.1479, 0.2001, 0.3403], ["F", "4e", 0.3452, 0.6956, 0.643]], "relaxed_in": "r²SCAN+U (U = 2.3 eV on Co and 2.5 eV on Fe)", "starting_structure": "a calculated one from the Alexandria database"}, "values": {"gap_slope_with_pressure_meV_per_GPa": -6.5, "gap_slope_with_log_volume_eV": 0.73, "least_direct_gap_slope_with_log_volume_eV": 0.65, "log_moment_slope_with_log_volume": 0.06, "hydrostatic_bulk_modulus_GPa": 112}, "ground_state": {"method": "r²SCAN+U", "program": "dft", "energy_above_hull_meV_per_atom": 1, "band_gap_eV": 2.77, "magnetic_order": "antiferromagnetic"}, "notes_on_the_results": {"notes": ["With 2% less and more volume (steps of 0.02 in ln V), and the shape and atoms relaxed, in the same magnetic order, the pressure changes by +2.34 and −2.14 GPa, which is a bulk modulus of 112 GPa. Each 1% of volume changes a by 0.34%, b by 0.40% and c by 0.34%, and the angles too.", "The r²SCAN+U gap changes by −15 meV when squeezed and by +15 meV when stretched, so dE/d ln V is 0.73 eV and dE/dP is −6.5 meV per GPa.", "The least direct gap changes by −13 meV when squeezed and by +13 meV when stretched, so its dE/d ln V is 0.65 eV and its dE/dP is −5.8 meV per GPa.", "The integral of the spin density's size, which is 1.13 μB per atom, changes by −0.12% when squeezed and by +0.12% when stretched, so d ln m/d ln V is 0.06.", "A slope of under 1 eV in the volume is within the method's error, so even its sign is unsure."]}, "run_times": {"this_property": ["r²SCAN+U relaxation in a fixed cell, 9 runs (12 atoms, 256 k-points, spin-polarised): from 32 s (1 step) to 2.0 min (3 steps) on 16 vCPUs (Intel Xeon), summing to 12 min.", "r²SCAN+U single point with band energies, 3 runs (12 atoms, 256 k-points, spin-polarised): from 28 s (bands at 106 k-points) to 51 s (bands at 130 k-points) on 16 vCPUs (Intel Xeon), summing to 2.0 min.", "Together these used 3.8 vCPU-hours."]}}